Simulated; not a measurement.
{"formula": "Ba8SrCa2", "space_group": "C2/m", "property": "Bader charges", "method": {"name": "r²SCAN, with Bader's analysis of the density", "program": "our DFT code", "known_error": "In our tests on over 100 crystals, our DFT code's and VASP's mean charges of an element differed by 0.01 e in the median, and by about 0.3 e at most, in perchlorates, where our DFT code's match a calculation with all the electrons."}, "notes": ["Sites are numbered by element in the order of the structure's list, and are given only where an element's atoms differ by 0.05 e or more.", "A Bader charge is not an oxidation state: in a salt it's usually smaller, and in an alloy it also counts how the atoms share the space.", "Our own script averages the atoms' charges, and gives any maximum of the density on a bond between two like atoms of a non-metal or metalloid to those atoms."], "caution": "Some of these results are doubtful; see the notes after them.", "values": {"mean_charges_e": null}, "structure": {"cell": {"a": 26.018, "b": 4.813, "c": 11.261, "beta": 105.02}, "sites": [["Ba", "4i", 0.1077, 0, 0.4675], ["Ba", "4i", 0.186, 0, 0.8797], ["Ba", "4i", 0.3613, 0, 0.8299], ["Ba", "4i", 0.4618, 0, 0.2826], ["Sr", "2a", 0, 0, 0], ["Ca", "4i", 0.2597, 0, 0.3735]], "relaxed_in": "r²SCAN", "starting_structure": "a calculated one from the Alexandria database"}, "ground_state": {"method": "r²SCAN", "program": "our DFT code", "energy_above_hull_meV_per_atom": 4, "magnetic_order": "ferrimagnetic"}, "notes_on_the_results": {"notes": ["A run for this analysis departs from the ground state's: a moment differs by 0.33 μB. So one of the two isn't converged, or they are in different states. For that reason its figures, which follow, don't count as the crystal's values.", "Bader charges, in e, as each element's mean: Ba +0.27, Sr −0.67 and Ca −0.76.", "Where an element's atoms differ, their charges by site are: Ba1 +0.21, Ba2 +0.30, Ba3 +0.41 and Ba4 +0.18.", "The atoms' regions have mean volumes, in Å³, of: Ba 58.5, Sr 78.2 and Ca 67.3.", "The remaining notes are on the crystal's structure and ground state.", "DFT often gives a metal weak moments that the real one lacks, so this one's may not be real."]}, "run_times": {"this_property": ["Our DFT code, r²SCAN single point with Bader charges (11 atoms, 150 k-points, spin-polarised): 15 min on 16 vCPUs (AMD EPYC)."]}}